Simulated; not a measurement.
{"formula": "AgAlTeS", "space_group": "I2_12_12_1", "property": "Seebeck coefficient against doping and temperature", "of": {"carriers": "holes"}, "method": {"name": "Boltzmann equation at a constant relaxation time, on HSE06's bands with spin–orbit coupling, as our own script fitted them to its levels and r²SCAN's", "program": "The DFT code and BoltzTraP2 26.3.1", "known_error": "In our only tests with gaps over 1 eV in r²SCAN, on three oxides and TiCoSb, whose gaps reach 2.2 eV, it fell short of all 14 measured coefficients, typically by a third."}, "notes": ["BoltzTraP2 interpolated the bands from 225 k-points that symmetry leaves distinct, and misses further points near the edges by about 1 meV.", "Each mass is that of one parabolic band with as many holes and the same conductivity or Seebeck coefficient.", "The values without an axis are for grains of all orientations side by side.", "While one sign of carrier conducts, the coefficient depends on how the relaxation time changes with energy, and not on its length. The second set of values has scattering in proportion to the density of states, which in doped crystals missed measurements by more, nearly always falling short, and sometimes had the wrong sign.", "Doping only moves the Fermi level in the static crystal's bands, which is crude at 10²¹ per cm³. Phonon drag and polarons are left out, and whether the crystal can be so doped or so heated isn't calculated.", "The remaining notes are on the crystal's structure and ground state.", "r²SCAN+rVV10 puts Cu's and Ag's filled d levels too high, so such a compound's gap is typically 0.6 to 1.1 eV too narrow, and can close."], "caution": "Some of these results are doubtful; see the notes after them.", "values": {"net_doping_per_cm3": [1e+18, 1e+19, 1e+20, 1e+21], "seebeck_coefficient_microvolt_per_K": {"300 K": [449, 260, 137, 87], "600 K": [638, 443, 270, 136], "900 K": [729, 532, 340, 167]}, "seebeck_coefficient_with_scattering_by_density_of_states_microvolt_per_K": {"300 K": [373, 182, 30, 10], "600 K": [493, 297, 117, 23], "900 K": [582, 385, 195, 58]}, "seebeck_coefficient_by_axis_microvolt_per_K": {"a": {"300 K": [450, 260, 136, 81], "600 K": [633, 438, 264, 130], "900 K": [724, 527, 335, 164]}, "b": {"300 K": [464, 280, 201, 115], "600 K": [714, 519, 339, 166], "900 K": [778, 580, 384, 190]}, "c": {"300 K": [443, 252, 110, 57], "600 K": [590, 395, 219, 97], "900 K": [679, 482, 291, 130]}}, "conductivity_over_relaxation_time_1e18_per_ohm_m_s": {"300 K": [0.043, 0.42, 3.5, 24], "600 K": [0.03, 0.3, 2.8, 21], "900 K": [0.023, 0.22, 2.2, 18]}, "conductivity_over_relaxation_time_by_axis_1e18_per_ohm_m_s": {"a": {"300 K": [0.061, 0.6, 5.0, 33], "600 K": [0.042, 0.42, 3.8, 28], "900 K": [0.031, 0.31, 2.9, 24]}, "b": {"300 K": [0.018, 0.18, 1.7, 24], "600 K": [0.02, 0.2, 2.1, 23], "900 K": [0.02, 0.2, 2.0, 20]}, "c": {"300 K": [0.05, 0.49, 3.8, 15], "600 K": [0.028, 0.28, 2.4, 13], "900 K": [0.017, 0.16, 1.5, 10]}}, "fermi_level_below_the_valence_band_top_eV": {"300 K": [-0.07, 0.0, 0.09, 0.21], "600 K": [-0.22, -0.1, 0.03, 0.19], "900 K": [-0.42, -0.24, -0.06, 0.15]}, "conductivity_mass_in_electron_masses": {"300 K": [0.65, 0.67, 0.81, 1.2], "600 K": [0.94, 0.95, 1.0, 1.3], "900 K": [1.3, 1.3, 1.3, 1.5]}, "seebeck_mass_in_electron_masses": {"300 K": [0.71, 0.74, 1.2, 3.1], "600 K": [1.5, 1.6, 1.9, 2.7], "900 K": [2.1, 2.1, 2.2, 2.4]}, "highest_power_factor_over_relaxation_time_1e10_W_per_m_K2_s": {"300 K": 19, "600 K": 40, "900 K": 51}, "doping_at_that_power_factor_per_cm3": {"300 K": 8e+20, "600 K": 9e+20, "900 K": 1e+21}, "seebeck_coefficient_at_that_power_factor_microvolt_per_K": {"300 K": 97, "600 K": 143, "900 K": 167}, "with_a_coefficient_of_at_least_100_microvolt_per_K": {"highest_power_factor_over_relaxation_time_1e10_W_per_m_K2_s": {"300 K": 19}, "doping_at_that_power_factor_per_cm3": {"300 K": 7e+20}, "seebeck_coefficient_at_that_power_factor_microvolt_per_K": {"300 K": 101}}, "gap_of_these_bands_eV": 1.9}, "structure": {"cell": {"a": 5.844, "b": 6.264, "c": 11.018}, "sites": [["Ag", "4c", 0, 0.25, 0.0933], ["Al", "4c", 0, 0.25, 0.6125], ["Te", "4a", 0.2596, 0, 0.25], ["S", "4b", 0.25, 0.5547, 0]], "relaxed_in": "r²SCAN+rVV10", "starting_structure": "a calculated one from the Open Quantum Materials Database"}, "ground_state": {"method": "r²SCAN+rVV10", "program": "dft", "energy_above_hull_meV_per_atom": 66, "magnetic_order": "none"}, "notes_on_the_results": {"notes": ["The bands are r²SCAN's, corrected by a fit to HSE06's own levels at 54 k-points. Near the edges the fit misses a point that is left out of it by about 3 meV, on average.", "The bands have a gap of 1.90 eV, against a gap of 1.46 eV in r²SCAN with spin–orbit coupling.", "Within 0.3 eV of their top, the valence bands have maxima at the zone-boundary point k = (0, 0, 1) (one valley), at Γ (one valley, 0.13 eV lower), at the zone-boundary point k = (0.5, 0.5, 0) (one valley, in one spin–orbit branch, 0.15 eV lower) and at the zone-boundary point k = (0.5, 0.5, 0) (2 valleys, in one spin–orbit branch, 0.15 eV lower). Here k is in the reciprocal axes of the conventional cell. Valleys with a barrier of under 15 meV between them count as one. Where the coupling parts the spins, a valley that is named for a point may lie beside it.", "The highest power factor is sought among the dopings of 10¹⁷ to 10²¹ per cm³ that give the coefficient the carriers' own sign, and leave the Fermi level within 0.5 eV of the gap. At 900 K it is still rising at one of those limits. At 300 K its coefficient is under 100 μV/K in size, so the carriers' own conduction of heat would leave a poor thermoelectric."]}, "run_times": {"this_property": ["r²SCAN single point, 2 runs (8 atoms): 8 s (48 k-points) and 12 s (200 k-points) on 4 vCPUs (AMD EPYC).", "r²SCAN single point with band energies, 3 runs (8 atoms, 48 k-points): from 8 s (bands at 15 k-points) to 18 s (bands at 76 k-points) on 4 vCPUs (AMD EPYC), summing to 35 s.", "r²SCAN+SOC single point with band energies, 5 runs (8 atoms, 48 k-points): from 10 s (bands at 13 k-points) to 31 s (bands at 120 k-points) on 16 vCPUs (AMD EPYC), summing to 87 s.", "r²SCAN+SOC single point with band energies (8 atoms, 48 k-points, bands at 6 k-points): 20 s on 4 vCPUs (AMD EPYC).", "Gaussian-process model of a hybrid's correction to the bands, 3 runs: 1 to 2 s each on 4 vCPUs (AMD EPYC), summing to 4 s.", "HSE06+SOC single point with band energies, 2 runs (8 atoms, 16 k-points, light settings): 1.9 min (bands at 20 k-points) and 2.1 min (bands at 28 k-points) on 16 vCPUs (AMD EPYC).", "BoltzTraP2, band interpolation and Boltzmann transport (8 atoms, 10 bands, 225 irreducible k-points): 6 s on 4 vCPUs (AMD EPYC).", "BoltzTraP2, band interpolation and search for valleys (8 atoms, 10 bands, 225 irreducible k-points): 3 s on 4 vCPUs (AMD EPYC).", "Together these used 93 vCPU-minutes."]}}